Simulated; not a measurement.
{"formula": "CdZnTe2", "space_group": "I-42d", "property": "Raman spectrum", "method": {"name": "harmonic modes at Γ, from force constants by displacements in r²SCAN+rVV10, and Born charges and Raman tensors by perturbation theory in r²SCAN, with Placzek's formula for a powder's areas at 532 nm and 300 K, off resonance", "program": "The DFT code, with our own scripts for the modes, their symmetries and their areas", "known_error": "In our tests on 40 insulators, half of 110 measured Raman lines were met within 1.4%, and nine in ten within 7%; the line of largest area was the one that is measured strongest in 8 of 10 crystals (whose spectra we took from memory), and no efficiency was set against a measured one."}, "notes": ["Strongest means of largest area. Widths aren't calculated, and a narrow line may stand taller.", "Only a few kinds of bond are examined in naming a mode's motion, so it may also stretch others.", "The values leave out spin–orbit coupling.", "The remaining notes are on the crystal's structure and ground state.", "The gap in r²SCAN+rVV10 is typically 20 to 30% too narrow, by our tests.", "With spin–orbit coupling a gap in r²SCAN+rVV10 is usually too narrow, so it needn't be nearer the real one than the gap without."], "caution": "Some of these results are doubtful; see the notes after them.", "values": {"lines_allowed_by_symmetry": 13, "strongest_line_cm-1": 54, "strongest_line_percent_of_area": 60, "strongest_line_efficiency_1e-9_per_cm_per_sr": 440, "total_efficiency_1e-9_per_cm_per_sr": 740, "lines": [{"frequency_cm-1": 40, "symmetry": "E", "area_percent_of_strongest": null, "kinetic_energy_and_motion": "Cd 47%, Te 43%"}, {"frequency_cm-1": 54, "symmetry": "B1", "area_percent_of_strongest": "<1", "kinetic_energy_and_motion": "Cd 49%, Te 35%, Zn 17%"}, {"frequency_cm-1": 54, "symmetry": "B2", "area_percent_of_strongest": 100, "kinetic_energy_and_motion": "Te 38%, Cd 36%, Zn 26%"}, {"frequency_cm-1": 64, "symmetry": "E", "area_percent_of_strongest": 10, "kinetic_energy_and_motion": "Te 49%, Zn 34%, Cd 17%"}, {"frequency_cm-1": 128, "symmetry": "A1", "area_percent_of_strongest": 40, "kinetic_energy_and_motion": "Te 100%"}, {"frequency_cm-1": 135, "symmetry": "E", "area_percent_of_strongest": 7, "kinetic_energy_and_motion": "Cd 64%, Zn 19%, Te 17%; stretches Cd–Te"}, {"frequency_cm-1": 148, "symmetry": "B1", "area_percent_of_strongest": "<1", "kinetic_energy_and_motion": "Cd 51%, Te 32%, Zn 17%; stretches Cd–Te"}, {"frequency_cm-1": 148, "symmetry": "B2", "area_percent_of_strongest": "<1", "kinetic_energy_and_motion": "Te 57%, Cd 38%; stretches Cd–Te"}, {"frequency_cm-1": 151, "symmetry": "E", "area_percent_of_strongest": 1, "kinetic_energy_and_motion": "Te 55%, Cd 44%; stretches Cd–Te"}, {"frequency_cm-1": 169, "symmetry": "E", "area_percent_of_strongest": "<1", "kinetic_energy_and_motion": "Zn 64%, Te 34%; stretches Zn–Te"}, {"frequency_cm-1": 174, "symmetry": "E", "area_percent_of_strongest": 4, "kinetic_energy_and_motion": "Zn 57%, Te 43%; stretches Zn–Te"}, {"frequency_cm-1": 179, "symmetry": "B1", "area_percent_of_strongest": "<1", "kinetic_energy_and_motion": "Zn 66%, Te 34%; stretches Zn–Te"}, {"frequency_cm-1": 182, "symmetry": "B2", "area_percent_of_strongest": 4, "kinetic_energy_and_motion": "Zn 54%, Te 46%; stretches Zn–Te"}], "optical_modes_by_where_symmetry_allows_them": {"Raman": "A1 + 3B1", "Raman and infrared": "3B2 + 6E", "neither Raman nor infrared": "2A2"}, "mean_electronic_permittivity": 7.7}, "structure": {"cell": {"a": 6.321, "c": 12.476}, "sites": [["Cd", "4a", 0, 0, 0], ["Zn", "4b", 0, 0, 0.5], ["Te", "8d", 0.2745, 0.25, 0.125]], "relaxed_in": "r²SCAN+rVV10", "starting_structure": "a calculated one from the Materials Project"}, "ground_state": {"method": "r²SCAN+rVV10", "program": "dft", "energy_above_hull_meV_per_atom": 4, "magnetic_order": "none"}, "notes_on_the_results": {"notes": ["Its lines under 50 cm⁻¹ aren't counted among the strongest, in the shares or in the efficiencies. They lie close to the laser's own line, and their areas go nearly as the inverse square of an unsure frequency. As calculated, and in percent of the strongest line above 50 cm⁻¹, the area is 3 at 40 cm⁻¹.", "In the vibration at 54 cm⁻¹, with the largest move of an atom taken as 0.1 Å, the first-order changes of length include −0.02 to +0.02 Å for Cd–Te (2.82 Å long).", "With a least direct gap of only 1.45 eV in r²SCAN+rVV10, the Raman strengths are rough, and in our test a gap of 1.2 eV gave ZnO the wrong strongest line. They grow fast as a gap narrows, so any error in the gap shows in them, and a laser of 2.33 eV that is near the real gap, or above it, gives other strengths, by resonance.", "Polar modes are given at their transverse frequencies, with only the Raman area that is scattered within about 15 cm⁻¹ of those. Their longitudinal and oblique waves scatter at other frequencies, up to 197 cm⁻¹, and are left out of the lines, the total and the shares.", "A separate calculation of its harmonic spectrum, by frozen waves, found no imaginary mode at its own wavevectors."]}, "run_times": {"this_property": ["r²SCAN+rVV10 finite-difference Γ-point phonons with their ground state (8 atoms, 5×5×5 k-mesh): 2.6 min on 4 vCPUs (Intel Xeon 6975P-C).", "r²SCAN DFPT permittivity and Born charges with their ground state (8 atoms, 5×5×5 k-mesh, 7×7×7 k-mesh for the density and further k-points of its own for the field's response): 55 s on 16 vCPUs (AMD EPYC).", "r²SCAN DFPT Raman tensors and χ⁽²⁾ with their ground state (8 atoms, 4×4×4 k-mesh, 8×8×8 k-mesh for the density and further k-points of its own for the field's response): 5.3 min on 16 vCPUs (AMD EPYC).", "Together these used 1.8 vCPU-hours."]}}